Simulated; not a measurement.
{"formula": "CaPtGa4", "space_group": "Cmcm", "property": "electric field gradients and quadrupole couplings", "method": {"name": "r²SCAN", "program": "dft", "known_error": "These runs use's own PAW data, which differ from the ground state's."}, "notes": ["The gradients are for atoms at rest. Vzz is the tensor's principal value of largest size. A coupling is the size of eQVzz/h, for the isotope's tabulated quadrupole moment Q (Stone, IAEA, INDC(NDS)-0833, 2021). A site's number counts its element's sites in the structure's order.", "Spin–orbit coupling is left out, which can move the gradients at and beside Pt. In our tests it moved some heavy elements' by next to nothing, and Bi's in Bi₂Se₃ by over half.", "We haven't compared a gradient at Pt with measurement, so the known error doesn't cover it."], "caution": "Some of these results are doubtful; see the notes after them.", "structure": {"cell": {"a": 4.251, "b": 15.471, "c": 6.734}, "sites": [["Ca", "4c", 0, 0.3728, 0.25], ["Pt", "4c", 0, 0.72, 0.25], ["Ga", "4a", 0, 0, 0], ["Ga", "4c", 0, 0.5601, 0.25], ["Ga", "8f", 0, 0.1785, 0.0492]], "relaxed_in": "r²SCAN", "starting_structure": "a calculated one from the Alexandria database"}, "values": {"sites": {"Ca": {"Vzz_1e21_V_per_m2": 2.18, "asymmetry": 0.22, "isotope": "43Ca", "quadrupole_coupling_size_MHz": 2.15, "highest_NQR_line_MHz": 0.458}, "Pt": {"Vzz_1e21_V_per_m2": 7.83, "asymmetry": 0.2, "Vzz_axis": "along c"}, "Ga1": {"Vzz_1e21_V_per_m2": -6.62, "asymmetry": 0.71, "isotope": "69Ga", "quadrupole_coupling_size_MHz": 27.4, "highest_NQR_line_MHz": 14.8}, "Ga2": {"Vzz_1e21_V_per_m2": -11.3, "asymmetry": 0.17, "isotope": "69Ga", "quadrupole_coupling_size_MHz": 46.9, "highest_NQR_line_MHz": 23.6}, "Ga3": {"Vzz_1e21_V_per_m2": 4.35, "asymmetry": 0.78, "isotope": "69Ga", "quadrupole_coupling_size_MHz": 18.0, "highest_NQR_line_MHz": 9.87}}}, "ground_state": {"method": "r²SCAN", "program": "dft", "energy_above_hull_meV_per_atom": 35, "magnetic_order": "none"}, "notes_on_the_results": {"notes": ["At Pt, a coarser mesh of k-points changes the gradient by 7%.", "By Löwdin's projections in the DFT code, Pt's d orbitals hold 8.97 electrons, and dxy + dx²−y² − (dxz + dyz)/2 − dz² is −0.02, with z along the axis of Vzz. These counts move charge from anions to cations, so they compare only between sites with like neighbours, and to about 0.03 electron. A positive imbalance makes Vzz more positive, but uneven p orbitals, which aren't counted, often outweigh it.", "The gradient at Pt is what is left of large parts that cancel.", "At Ca, Ga1, Ga2 and Ga3, a coarser mesh of k-points may change the gradient by up to a quarter, or by 0.04 × 10²¹ V/m² where it is small."]}, "run_times": {"this_property": ["r²SCAN single point with electric field gradients (12 atoms, 900 k-points): 98 s on 4 vCPUs (Intel Xeon).", "r²SCAN single point with electric field gradients on a coarser k-mesh as a check (12 atoms, 384 k-points): 41 s on 4 vCPUs (Intel Xeon).", "r²SCAN single point (12 atoms, 384 k-points): 55 s on 4 vCPUs (AMD EPYC).", "Together these used 13 vCPU-minutes."]}}